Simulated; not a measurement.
{"formula": "Ba2AgUS5", "space_group": "Cmc2_1", "property": "refractive index and optical absorption", "method": {"name": "r²SCAN+rVV10 by independent particles, moved to HSE06's gap, without excitons, local fields, phonons or spin–orbit coupling", "program": "dft", "known_error": "We have no test on magnets, and in our tests on 54 other crystals with direct gaps over 1.2 eV, it missed the refractive index measured below the gap by 3% on average."}, "notes": ["Spin–orbit coupling, which is left out, splits a partly filled f shell, and may change the gap and this spectrum markedly.", "The onsets share the error of HSE06's gap. We have no test on such magnets, and in our tests on four magnetic dioxides of actinides HSE06 missed the measured gap by 0.3 eV on average.", "The remaining notes are on the crystal's structure and ground state.", "A partly filled 5f shell has several states in r²SCAN, and a calculation can end in one that is up to 0.1 eV per atom above the lowest, with another gap and another ranking of the magnetic orders.", "The ground state's moments on uranium are the spins alone, without the orbital moments that spin–orbit coupling brings. The real moments on uranium, and their order, may be quite different, or they may vanish.", "r²SCAN puts the filled 5f levels of uranium too high and the empty ones too low, so the real gap may be much wider than r²SCAN's.", "With spin–orbit coupling a gap in r²SCAN+rVV10 is usually too narrow, so it needn't be nearer the real one than the gap without.", "r²SCAN+rVV10 can choose the wrong magnetic order, or give one to a crystal that really has none."], "caution": "Some of these results are doubtful; see the notes after them.", "structure": {"cell": {"a": 4.165, "b": 17.827, "c": 12.699}, "sites": [["Ag", "4a", 0, 0.0567, 0], ["Ba", "4a", 0, 0.379, 0.1271], ["Ba", "4a", 0, 0.3932, 0.7533], ["U", "4a", 0, 0.2962, 0.426], ["S", "4a", 0, 0.0031, 0.6739], ["S", "4a", 0, 0.1524, 0.4369], ["S", "4a", 0, 0.1998, 0.064], ["S", "4a", 0, 0.2131, 0.7903], ["S", "4a", 0, 0.4357, 0.3898]], "relaxed_in": "r²SCAN+rVV10", "starting_structure": "a calculated one from the Alexandria database"}, "values": {"refractive_index_at_long_wavelengths": 2.5, "electronic_permittivity": 6.23, "refractive_index_at_589_nm": 2.78, "refractive_index_at_589_nm_by_polarisation": {"along a": 2.83, "along b": 2.94, "along c": 2.56}, "birefringence_at_long_wavelengths": 0.248, "birefringence_at_589_nm": 0.373, "abbe_number": null, "onset_of_direct_absorption_at_1_per_μm_eV": 1.54, "onset_above_band_gap_eV": 0.11, "onset_of_direct_absorption_at_10_per_μm_eV": 2.8, "direct_absorption_at_589_nm_per_μm": 3.1, "efficiency_of_an_ideal_solar_cell_0.5_μm_thick_by_direct_absorption_percent": 25.8}, "ground_state": {"method": "r²SCAN+rVV10", "program": "dft", "energy_above_hull_meV_per_atom": 23, "magnetic_order": "antiferromagnetic"}, "notes_on_the_results": {"notes": ["Every transition is moved up by 0.93 eV, which makes the least direct gap 1.49 eV, as in HSE06. The band gap in HSE06 is 1.43 eV, and without phonons nothing is absorbed between the two.", "The transition across r²SCAN+rVV10's least direct gap is forbidden or nearly so: its Kane energy 2|p|²/m is under 0.01 eV. No transition at that point up to 3.0 eV higher has a mean Kane energy of 1 eV.", "Some polarisation reaches 1 per μm at 1.52 eV, and at 1.84 eV all of them do, a spread of 0.32 eV. By axis, it is first reached at 1.84 eV along a, 1.52 eV along b and 1.76 eV along c. In between, the strongest absorption falls back to 1.7 per μm, at 1.64 eV.", "Up to 8 eV, the mean ε₂, smoothed by 0.1 eV, has peaks of 4.0 at 3.7 eV and 5.9 at 5.0 eV.", "Light of 589 nm lies above the direct gap, so the index there is the real part of a complex one, which we haven't tested and which can change fast with the wavelength. The mean index rises by 0.0941 from 656 to 486 nm, for an Abbe number of 18.9, which doesn't count, since the crystal absorbs at or near those wavelengths.", "Sunlight (AM1.5G) offers 31.7 mA/cm² above the band gap of 1.43 eV, of which a film 500 nm thick on a mirror, with no reflection at its front, absorbs 24.9 by direct transitions. With only the radiative loss of a perfect absorber with that gap, a film's efficiency would be 25.8%. That is as uncertain as the absorption near the edge.", "The shift exceeds the gap that it corrects, so the strength of the absorption near the edge is uncertain. Where that absorption is strong, the index is uncertain too, even at long wavelengths. In a magnet one shift for all transitions is crude, and those within an ion's own shell, which colour many such crystals, are missing. With uranium, spin–orbit coupling could lower the edge by anything from almost nothing to about 1.2 eV, and no value from this spectrum is corrected for that. If p, d or f levels of uranium form a band edge, spin–orbit coupling mixes them, which can brighten a weak or forbidden transition, though not one that parity forbids, and can shrink the spread between polarisations. r²SCAN+rVV10 misplaces the f levels of uranium, so the transitions from or to them are unreliable.", "The remaining notes are on the crystal's structure and ground state.", "The ground state's band edges weren't searched for again with spin–orbit coupling, so its gap with that may be too wide."]}, "run_times": {"this_property": ["HSE06 single point with band energies, 2 runs (36 atoms, 6 k-points, bands at 8 k-points, spin-polarised): 20 to 26 min each on 32 vCPUs (Intel Xeon).", "PBEsol+U single point, 2 runs (36 atoms, 4 k-points, spin-polarised): 38 s to 12 min each on 4 vCPUs (Intel Xeon).", "PBEsol+U search for the lowest filling of the orbitals (36 atoms, 4 k-points, spin-polarised, light settings): 1.8 min on 4 vCPUs (Intel Xeon).", "r²SCAN+rVV10 single point with independent-particle optics, 2 runs (36 atoms, 72 k-points, spin-polarised): 8.8 min (1 k-point for the optics, 142 empty bands) and 3.0 h (257 empty bands, k·p interpolation between the k-points) on 16 vCPUs (Intel Xeon).", "Together these used 76 vCPU-hours."]}}